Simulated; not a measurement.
{"formula": "La6SnGe2", "space_group": "Immm", "property": "electric field gradients and quadrupole couplings", "method": {"name": "r²SCAN", "program": "dft", "known_error": "In our tests on 74 crystals, none a known magnet or with a U, 83 quadrupole couplings lay typically 10% from the measured ones, but small ones can be far off, and in four salts with nearly degenerate d orbitals Fe's Mössbauer splittings were mostly 1.6 to 3 times too large."}, "notes": ["The gradients are for atoms at rest. Vzz is the tensor's principal value of largest size. A coupling is the size of eQVzz/h, for the isotope's tabulated quadrupole moment Q (Stone, IAEA, INDC(NDS)-0833, 2021). A site's number counts its element's sites in the structure's order.", "Spin–orbit coupling is left out, which can move the gradients at and beside Sn. In our tests it moved some heavy elements' by next to nothing, and Bi's in Bi₂Se₃ by over half.", "The gradients are those of the magnetic state, whose order, uneven filling of the orbitals or slight distortion can give a site a gradient or an asymmetry that the structure's symmetry forbids. Where it makes a site's atoms differ, the largest is given. An NQR line leaves out the hyperfine field of that order, which would split it."], "caution": "Some of these results are doubtful; see the notes after them.", "structure": {"cell": {"a": 9.933, "b": 10.426, "c": 11.01}, "sites": [["La", "8l", 0, 0.2032, 0.2418], ["La", "8m", 0.2903, 0, 0.3206], ["La", "8n", 0.2764, 0.1899, 0], ["Sn", "2a", 0, 0, 0], ["Sn", "2c", 0.5, 0.5, 0], ["Ge", "4g", 0, 0.373, 0], ["Ge", "4j", 0.5, 0, 0.1148]], "relaxed_in": "r²SCAN", "starting_structure": "a calculated one from the Alexandria database"}, "values": {"sites": {"La1": {"Vzz_1e21_V_per_m2": 13.1, "asymmetry": 0.34, "Vzz_axis": "along a", "isotope": "139La", "quadrupole_coupling_size_MHz": 65.4, "highest_NQR_line_MHz": 13.9}, "La2": {"Vzz_1e21_V_per_m2": -10.2, "asymmetry": 0.94, "Vzz_axis": "towards a neighbouring Ge", "isotope": "139La", "quadrupole_coupling_size_MHz": 50.8, "highest_NQR_line_MHz": 9.87}, "La3": {"Vzz_1e21_V_per_m2": -11.2, "asymmetry": 0.64, "Vzz_axis": "towards a neighbouring Ge", "isotope": "139La", "quadrupole_coupling_size_MHz": 55.8, "highest_NQR_line_MHz": 11.4}, "Sn1": {"Vzz_1e21_V_per_m2": -5.77, "asymmetry": 0.6}, "Sn2": {"Vzz_1e21_V_per_m2": 8.16, "asymmetry": 0.53}, "Ge1": {"Vzz_1e21_V_per_m2": 10.5, "asymmetry": 0.08, "isotope": "73Ge", "quadrupole_coupling_size_MHz": 49.7, "highest_NQR_line_MHz": 8.28}, "Ge2": {"Vzz_1e21_V_per_m2": 6.89, "asymmetry": 0.9, "isotope": "73Ge", "quadrupole_coupling_size_MHz": 32.7, "highest_NQR_line_MHz": 5.06}}}, "ground_state": {"method": "r²SCAN", "program": "dft", "energy_above_hull_meV_per_atom": 68, "magnetic_order": "ferromagnetic", "kind_of_order_is_decided_in_this_method": false}, "notes_on_the_results": {"notes": ["At Sn1, Sn2, Ge1 and Ge2, a coarser mesh of k-points may change the gradient by up to a quarter, or by 0.04 × 10²¹ V/m² where it is small.", "Where the asymmetry is near 1, Vzz's sign and axis say little.", "The remaining notes are on the crystal's structure and ground state.", "The magnetic order is undecided, since the lowest states are too close to rank with confidence. DFT often gives a metal weak moments that the real one lacks, so this one's may not be real."]}, "run_times": {"this_property": ["r²SCAN single point with electric field gradients, 2 runs (18 atoms, spin-polarised): 68 s (192 k-points) and 1.7 min (7×7×7 k-mesh) on 16 vCPUs (AMD EPYC)."]}}